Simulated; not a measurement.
{"step": "Ti(CH3CH(CH3)OH)(CH3CH(CH3)O)2(NH)* → Ti(CH3CH(CH3)O)2(NH)* + CH3CH(CH3)OH*", "face": "TiN(100)", "about": "Part of a network of reactions for the thermal atomic layer deposition of TiN on itself. The slab was cut from the crystal at rev-vdW-DF2's lattice (a = 4.230 Å), and is 6.4 Å thick, with its lowest 50% of atoms held and N and Ti outermost. In rev-vdW-DF2 it had the lowest surface energy of 6 endings with the film's own formula, of 6 low-index faces that aren't polar, each in its smallest cell. In rev-vdW-DF2's tests of this slab with Cl, CO and an adatom, a finer k-mesh than the energies' moved an energy of adsorption by up to 0.03 eV (1.4%), a wider cell (where the site was the same) by 0.010 eV (0.5%), and more held layers by 0.12 eV (6.2%), where the percentages are of those energies' mean size. Its low work function can bring the program's warning of density in the vacuum, but 7.5 Å more vacuum moved the energies of NH₃, NH₂ and Br by under 0.001 eV (0.1% of their binding). Vibrations are taken on a rigid slab, so by the reduced mass the stretch of a bond to one of its N, other than H's, can be a quarter or more too low.", "method": "Plane-wave PAW DFT in our DFT code. rev-vdW-DF2 made the structures and vibrations, from starts that learned potentials proposed, and r²SCAN+rVV10, optB88-vdW and RPBE are single points on those structures. optB88-vdW is close kin to rev-vdW-DF2, so their agreement shows little, and RPBE has no dispersion, so it binds large fragments too weakly. A star marks what is adsorbed. Each fragment is alone in its cell on a clean face, where a film that grows is crowded and rough. Energies are electronic, with no zero-point energy unless they say so. The slab is Ti60N60, with its lowest 60 atoms held, in a cell of 1.34 nm² by 25 Å, with a dipole correction. Its k-mesh is 2×2 shifted for structures and 2×2 shifted for energies, which are extrapolated from a Gaussian smearing of 0.2 eV. Each energy had a search for lower electronic states. rev-vdW-DF2's also tested for a magnet, and the other methods have spin only where it found one. Wavenumbers are with the slab held still, so by the reduced mass the stretch of a bond to one of its atoms is too low, by up to about half where that atom is much the lighter. Reactants and products are each at their lowest found, and apart, from runs that aren't among those timed here. Atoms count as bonded within 1.22 times the sum of their covalent radii plus 0.1 Å, and hollows of different stacking aren't told apart.", "search": "The learned potential PET-MAD began 18 scans and 40 guesses with the bonds half made, and refined the lowest, which it also tried at 24 other places. Another learned potential climbed from 32 copies of the lowest tops. DFT tried 4 of the lowest paths, and a lower one may exist. Moves between sites and conformers are taken to be faster than the step. One calculator jumped between all these structures, which is the likely cause of any warning on its trajectory's energy.", "known_errors": ["Against 15 barriers of small molecules on Ru, Rh, Ir and NiAl, derived from measurements (three are those of functionals that match molecular beams, one of them RPBE), the mean absolute error was 0.41 eV (46% of the mean size) in rev-vdW-DF2, 0.50 (55%) in r²SCAN+rVV10, 0.35 (39%) in optB88-vdW and 0.16 (18%) in RPBE. On average rev-vdW-DF2 put the 7 from the gas 0.56 eV (77%) too low, the 5 splittings on the surface 0.29 eV (31%) too low and the 3 recombinations 0.28 eV (22%) too high. In rev-vdW-DF2, 29 differences between them of over 0.2 eV (0.87 on average) were 58% off, and 86% had the right sign. So rev-vdW-DF2 missed our pass mark (0.2 eV and 25%, with differences under 50% off and 85% right in sign). RPBE met it. Trends between faces are barely tested. No measured case had a halogen, a precursor or a large ligand, or was on Mo or a silicide.", "In all 26 whole reactions that were checked against tabulated enthalpies (of metal halides, carbonyls and RuO₄), all four methods put the way from the gaseous precursor to the film too far uphill, by a mean 1.6 to 1.9 eV a molecule (47% to 57% of the mean size). Their spread doesn't show this error, and how it's shared among the steps is unknown.", "A random 162 steps were searched again on PET-MAD alone, about three times as hard and from another seed. In rev-vdW-DF2 its top was over 0.1 eV lower (about 14% of a typical barrier) in 24, and that much higher in 11. Only 10 of the lower ones were converged saddles that lead to the products, and those were at most 0.5 eV lower.", "As a test of the program alone, VASP made r²SCAN+rVV10 single points on the same structures for 1099 steps of smaller fragments without spin. Its barriers differed from our DFT code's by a mean 0.004 eV (0.6% of their mean size), and by at most 0.03."], "outcome": "The top is a saddle that was converged on DFT's forces, with a negative curvature along its mode. DFT relaxations from its two sides gave the structures before and after it. Those could stop at 0.05 eV/Å, so either may be a shelf and no true minimum.", "top_above_the_reactants_eV": {"rev-vdW-DF2": 0.52, "r²SCAN+rVV10": 0.57, "optB88-vdW": 0.5, "RPBE": 0.39, "range": "0.18 eV, 36% of their mean size (0.07 eV without RPBE)"}, "reaction_energy_eV": {"rev-vdW-DF2": 0.44, "r²SCAN+rVV10": 0.5, "optB88-vdW": 0.5, "RPBE": -0.08, "range": "0.58 eV, 153% of their mean size (0.06 eV without RPBE)", "signs": "differ, but only by RPBE's"}, "rates": {"about": "By transition-state theory, at kT/h over the highest in free energy of the top and the two sides, with no tunnelling, diffusion or count of equivalent paths. Where two fragments meet, a constant is per site, and is to be multiplied by both coverages. The adsorbate's atoms vibrate harmonically on a rigid slab, with imaginary modes and those under 50 cm⁻¹ raised to that, which understates the entropy of what is loosely bound.", "°C": [200, 300, 400], "forward": {"rev-vdW-DF2_zero_point_change_to_the_top_eV": -0.03, "rev-vdW-DF2_prefactor_over_the_top_at_300_°C_per_s": "8.2e+12", "log10_rate_constant_per_s": {"rev-vdW-DF2": [7.6, 8.5, 9.2], "r²SCAN+rVV10": [7.1, 8.2, 8.9], "optB88-vdW": [7.9, 8.8, 9.4], "RPBE": [9.0, 9.7, 10.2], "range": [1.9, 1.5, 1.3], "range_without_RPBE": [0.8, 0.6, 0.5]}}, "backward": {"rev-vdW-DF2_zero_point_change_to_the_top_eV": -0.02, "rev-vdW-DF2_prefactor_over_the_top_at_300_°C_per_s": "2.6e+11", "log10_rate_constant_per_s": {"rev-vdW-DF2": [10.7, 10.8, 10.9], "r²SCAN+rVV10": [10.9, 11.0, 11.1], "optB88-vdW": [11.7, 11.6, 11.6], "RPBE": [6.6, 7.4, 8.0], "range": [5.1, 4.2, 3.6], "range_without_RPBE": [1.0, 0.8, 0.7]}}}, "in_rev-vdW-DF2": {"apart": {"Ti(CH3CH(CH3)OH)(CH3CH(CH3)O)2(NH)*": "Ti to 1 N and 4 Ti; O to 1 Ti (×3); N to 1 Ti", "Ti(CH3CH(CH3)O)2(NH)*": "Ti to 1 N and 4 Ti; O to 1 Ti (×2); N to 1 Ti", "CH3CH(CH3)OH*": "O to 1 Ti"}, "along_the_path": {"before": {"eV_against_the_top_on_the_structures_mesh": -0.46, "parting_Ti1–O12_Å": 2.37, "bonded": "Ti to 1 N and 4 Ti; O to 1 Ti (×3); N to 1 Ti"}, "top": {"eV_against_the_top_on_the_structures_mesh": 0.0, "parting_Ti1–O12_Å": 3.68, "bonded": "Ti to 1 N and 4 Ti; O to 1 Ti (×2); N to 1 Ti"}, "after": {"eV_against_the_top_on_the_structures_mesh": -0.14, "parting_Ti1–O12_Å": 4.68, "bonded": "Ti to 1 N and 4 Ti; O to 1 Ti (×3); N to 1 Ti"}}, "at_the_top": {"bonds_to_the_slab_Å": {"Ti1–N(s)": [1.95], "Ti1–Ti(s)": [2.73, 2.96, 3.0, 3.33], "O24–Ti(s)": [2.2], "O35–Ti(s)": [2.31], "N36–Ti(s)": [2.12]}, "own_bonds_Å": {"C2–C6": 1.52, "C6–C8": 1.52, "C6–O12": 1.44, "C14–C18": 1.53, "C18–C20": 1.53, "Ti1–O24": 1.96, "C18–O24": 1.43, "C25–C29": 1.53, "C29–C31": 1.53, "Ti1–O35": 2.01, "C29–O35": 1.44, "Ti1–N36": 1.8}, "bader_charge_e": -0.61, "bader_charges_e": {"Ti1": 1.82, "C2": 0.01, "C6": 0.49, "C8": 0.02, "O12": -1.12, "C14": 0.01, "C18": 0.53, "C20": 0.02, "O24": -1.18, "C25": 0.01, "C29": 0.5, "C31": 0.01, "O35": -1.18, "N36": -1.31}, "work_function_eV": {"clean": 3.18, "with_it": 2.46}, "d_band_centre_of_the_bonded_atoms_when_clean_eV": 0.79, "largest_move_of_a_slab_atom_Å": 0.2, "wavenumbers_cm-1": "29i 52 58 63 67 73 79 88 90 95 110 122 128 155 162 180 196 204 235 238 241 246 261 276 277 281 293 318 330 365 368 399 409 432 449 457 469 483 539 564 750 766 806 811 819 892 894 903 904 907 918 922 925 935 1085 1094 1097 1103 1105 1108 1147 1149 1151 1260 1303 1304 1312 1319 1321 1324 1326 1340 1342 1346 1355 1376 1414 1418 1427 1428 1429 1432 1433 1437 1441 1448 1452 1454 2830 2833 2868 2900 2904 2919 2921 2925 2932 2976 2976 2984 2988 2991 2996 3006 3007 3010 3015 3017 3020 3287 3437", "structure_Å": "Ti1 0.00 0.00 2.00; C2 -2.53 1.40 4.18; H3 -2.89 0.61 3.51; H4 -3.01 1.28 5.16; H5 -1.45 1.28 4.32; C6 -2.85 2.77 3.58; H7 -2.43 3.56 4.22; C8 -4.35 3.00 3.43; H9 -4.80 2.21 2.80; H10 -4.84 2.98 4.41; H11 -4.54 3.97 2.95; O12 -2.27 2.89 2.26; H13 -1.29 2.75 2.30; C14 -0.83 -3.53 3.15; H15 0.22 -3.28 2.92; H16 -1.24 -4.17 2.36; H17 -0.86 -4.10 4.09; C18 -1.66 -2.25 3.27; H19 -1.35 -1.73 4.20; C20 -3.15 -2.55 3.36; H21 -3.38 -3.15 4.25; H22 -3.74 -1.62 3.41; H23 -3.47 -3.12 2.47; O24 -1.41 -1.35 2.18; C25 2.72 2.28 3.10; H26 2.91 1.25 2.80; H27 3.10 2.98 2.33; H28 3.28 2.50 4.03; C29 1.23 2.51 3.31; H30 0.94 1.99 4.25; C31 0.90 3.99 3.46; H32 1.19 4.53 2.54; H33 -0.17 4.16 3.66; H34 1.47 4.43 4.30; O35 0.44 1.94 2.25; N36 1.55 -0.89 2.13; H37 2.26 -1.46 2.60; Ti(s) 1.62 -0.95 0.02; Ti(s) -1.42 -1.67 0.00; Ti(s) -2.18 1.33 -0.14; Ti(s) 0.82 2.06 -0.02; N(s) -0.28 0.18 0.07"}}, "notes": ["Whatever has over nine atoms other than H is in a wider cell than the rest. Each energy is taken against its own cell's clean slab."], "run_times": ["a search for a fragment's poses with the learned potential PET-MAD (157 atoms): 1,783 s on 16 vCPUs (AMD EPYC).", "a search for a step's saddles with the learned potential PET-MAD (157 atoms): 2,370 s on 16 vCPUs (Intel Xeon).", "rev-vdW-DF2 search for a saddle and its ends in our DFT code, with the learned potential PET-MAD choosing the steps, 2 runs (157 atoms): 1,217 to 2,910 s each on 16 vCPUs (Intel Xeon).", "rev-vdW-DF2 relaxation of a slab in our DFT code (120 atoms): 53 s on 16 vCPUs (AMD EPYC).", "rev-vdW-DF2 single point on a slab in our DFT code, with a search for lower electronic states, 3 runs (120 to 157 atoms): 85 to 949 s each on 16 vCPUs (AMD EPYC, Intel Xeon).", "r²SCAN+rVV10 single point on a slab in our DFT code, with a search for lower electronic states, 2 runs (120 to 157 atoms): 247 to 297 s each on 16 vCPUs (AMD EPYC, Intel Xeon).", "optB88-vdW single point on a slab in our DFT code, with a search for lower electronic states, 2 runs (120 to 157 atoms): 63 to 66 s each on 16 vCPUs (AMD EPYC, Intel Xeon).", "RPBE single point on a slab in our DFT code, with a search for lower electronic states, 2 runs (120 to 157 atoms): 45 to 78 s each on 16 vCPUs (Intel Xeon).", "searches for saddles and their ends with a learned potential, and not DFT (157 atoms): 45 s on one shared H100.", "rev-vdW-DF2 force constants of an adsorbate by finite differences in our DFT code, 7 runs (157 atoms): 709 to 3,844 s each on 16 vCPUs (AMD EPYC, Intel Xeon)."]}